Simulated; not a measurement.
{"formula": "Sr2NpPuO6", "space_group": "P2_1/c", "property": "band gap", "method": {"name": "HSE06, without phonons or spin–orbit coupling", "program": "dft", "known_error": "We have no test on such magnets, and in our tests on four magnetic dioxides of actinides HSE06 missed the measured gap by 0.3 eV on average."}, "notes": ["Spin–orbit coupling, which is left out, splits a partly filled f shell, and may change this gap markedly.", "The remaining notes are on the crystal's structure and ground state.", "A partly filled 5f shell has several states in r²SCAN, and a calculation can end in one that is up to 0.1 eV per atom above the lowest, with another gap and another ranking of the magnetic orders.", "The ground state's moments on neptunium and plutonium are the spins alone, without the orbital moments that spin–orbit coupling brings. The real moments on neptunium and plutonium, and their order, may be quite different, or they may vanish.", "r²SCAN puts the filled 5f levels of neptunium and plutonium too high and the empty ones too low, so the real gap may be much wider than r²SCAN's, as it was by 1.5 to 2 eV in our tests of three dioxides.", "r²SCAN can choose the wrong magnetic order, or give one to a crystal that really has none."], "values": {"band_gap_eV": 2.44, "gap_type": "direct", "valence_top_at": "Γ", "conduction_bottom_at": "Γ", "least_direct_gap_eV": 2.44, "band_gap_with_spin_orbit_eV": null}, "structure": {"cell": {"a": 5.984, "b": 6.153, "c": 10.464, "beta": 125.05}, "sites": [["Sr", "4e", 0.2406, 0.0471, 0.7527], ["Np", "2a", 0, 0, 0], ["Pu", "2d", 0.5, 0, 0.5], ["O", "4e", 0.1427, 0.204, 0.4401], ["O", "4e", 0.2478, 0.7008, 0.4472], ["O", "4e", 0.3548, 0.0455, 0.2495]], "relaxed_in": "r²SCAN", "starting_structure": "a calculated one from the Alexandria database"}, "ground_state": {"method": "r²SCAN", "program": "dft", "energy_above_hull_meV_per_atom": 9, "band_gap_eV": 0.58, "band_gap_with_spin_orbit_eV": 0.57, "magnetic_order": "ferromagnetic"}, "notes_on_the_results": {"notes": ["Both edges belong to the majority spin.", "HSE06 with spin–orbit coupling isn't set up here for magnets. The change that the coupling makes in r²SCAN would leave a gap of 2.43 eV, but what it does to this partly filled shell there needn't hold in HSE06."]}, "run_times": {"this_property": ["HSE06 single point with band energies, 2 runs (20 atoms, 24 k-points, bands at 6 k-points, spin-polarised): 11 to 15 min each on 16 vCPUs.", "PBEsol+U single point, 2 runs (20 atoms, 8 k-points, spin-polarised): 28 s to 3.3 min each on 4 vCPUs (Intel Xeon).", "PBEsol+U search for the lowest filling of the orbitals (20 atoms, 8 k-points, spin-polarised, light settings): 7.3 min on 4 vCPUs (Intel Xeon).", "Together these used 7.8 vCPU-hours."]}}